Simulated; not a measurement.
{"formula": "C34H20F4O2", "space_group": "P-1", "property": "effective masses", "method": {"name": "r²SCAN+rVV10 without spin–orbit coupling or phonons, as the bare bands' conductivity masses, averaged over each edge's carriers at 300 K", "program": "The DFT code and BoltzTraP2 26.3.1", "known_error": "We have no test on crystals of molecules or on bands as narrow as its electrons', whose masses depend strongly on the functional, and whose real carriers often hop as small polarons."}, "notes": ["A carrier's mass is the harmonic mean over directions.", "The distance to the next band is the least at one k-point, among the states within 0.1 eV of the edge.", "Values are capped at 50 mₑ. A heavier mass is only rough, and the interpolation's noise can make it far too light.", "Coordinates of k are in the reciprocal axes of the conventional cell."], "caution": "The crystal's structure or ground state is in some doubt; see the notes after the results.", "values": {"electron_mass_mₑ": 4.8, "electron_masses_by_direction_mₑ": {"at 19° from a": 2.1, "at 13° from [1−10]": 7.6, "at 2° from the normal to the ab plane": "over 50"}, "electron_density_of_states_mass_mₑ": 5.3, "effective_density_of_conduction_states_at_300_K_per_cm3": 3e+20, "conduction_bottom_at": "zone-boundary point k = (0, 0.5, 0)", "distance_to_the_next_conduction_band_eV": 0.18, "hole_mass_mₑ": 2.2, "hole_masses_by_direction_mₑ": {"along a": 0.74, "at 7° from [011]": "over 50", "at 8° from [01−1]": "over 50"}, "hole_density_of_states_mass_mₑ": 5.2, "effective_density_of_valence_states_at_300_K_per_cm3": 3e+20, "valence_top_at": "zone-boundary point k = (0, 0, 0.5)", "distance_to_the_next_valence_band_eV": 1.85}, "structure": {"cell": {"a": 6.023, "b": 9.164, "c": 11.481, "alpha": 65.84, "beta": 87.04, "gamma": 88.38}, "sites": [["C", "2i", 0.0204, 0.2217, 0.4009], ["C", "2i", 0.0277, 0.1363, 0.2262], ["C", "2i", 0.0413, 0.6028, 0.1497], ["C", "2i", 0.0735, 0.6801, 0.2306], ["C", "2i", 0.0808, 0.3432, 0.6614], ["C", "2i", 0.129, 0.2084, 0.2944], ["C", "2i", 0.128, 0.2941, 0.4747], ["C", "2i", 0.1854, 0.9222, 0.7349], ["C", "2i", 0.1968, 0.8365, 0.5649], ["C", "2i", 0.1973, 0.6126, 0.054], ["C", "2i", 0.2661, 0.7719, 0.21], ["C", "2i", 0.2703, 0.429, 0.6307], ["C", "2i", 0.3008, 0.9083, 0.6329], ["C", "2i", 0.3182, 0.3794, 0.441], ["C", "2i", 0.3863, 0.7023, 0.0385], ["C", "2i", 0.4038, 0.4537, 0.5174], ["C", "2i", 0.4232, 0.7838, 0.1136], ["H", "2i", 0.1042, 0.4703, 0.8362], ["H", "2i", 0.1118, 0.1247, 0.1448], ["H", "2i", 0.1768, 0.5498, 0.9935], ["H", "2i", 0.2849, 0.8244, 0.4847], ["H", "2i", 0.2958, 0.2535, 0.2642], ["H", "2i", 0.2959, 0.832, 0.2714], ["H", "2i", 0.3174, 0.4823, 0.6938], ["H", "2i", 0.3995, 0.3958, 0.3504], ["H", "2i", 0.4681, 0.9542, 0.6071], ["H", "2i", 0.4268, 0.1473, 0.9016], ["O", "2i", 0.0091, 0.2714, 0.586], ["F", "2i", 0.2836, 0.9966, 0.7985], ["F", "2i", 0.4596, 0.2906, 0.0537]], "relaxed_in": "r²SCAN+rVV10", "starting_structure": "a measured one from the Crystallography Open Database"}, "ground_state": {"method": "r²SCAN+rVV10", "program": "dft", "energy_above_hull_meV_per_atom": 255, "magnetic_order": "none"}, "notes_on_the_results": {"notes": ["The conduction band comes within 0.02 eV of its bottom at the zone-boundary point k = (0, 0.5, 0.5) too.", "Electrons, whose edge lies at the zone-boundary point k = (0, 0.5, 0): 2.06 mₑ at 19° from a, 7.61 at 13° from [1−10] and 140 at 2° from the normal to the ab plane, with a harmonic mean of 4.81. Their band comes within 0.02 eV of that edge at the zone-boundary point k = (0, 0.5, 0.5), where the gap counts as direct. Their density-of-states mass, with all bands and valleys, is 5.28 mₑ. At the edge's own wavevector, the next band lies 0.43 eV higher. Among the states within 0.1 eV of the edge, that vertical distance falls to about 0.18 eV.", "The valence band comes within 0.02 eV of its top at the zone-boundary point k = (0, 0.5, 0.5) too.", "Holes, whose edge lies at the zone-boundary point k = (0, 0, 0.5): 0.74 mₑ along a, 81 at 7° from [011] and 170 at 8° from [01−1], with a harmonic mean of 2.18. Their band comes within 0.02 eV of that edge at the zone-boundary point k = (0, 0.5, 0.5), where the gap counts as direct. Their density-of-states mass, with all bands and valleys, is 5.20 mₑ. At the edge's own wavevector, the next band lies 1.95 eV lower. Among the states within 0.1 eV of the edge, that vertical distance falls to about 1.85 eV.", "The remaining notes are on the crystal's structure and ground state.", "In our tests on crystals of molecules, so narrow a gap in r²SCAN+rVV10 was typically 25 to 40% narrower than HSE06's, which may itself be too narrow."]}, "run_times": {"this_property": ["r²SCAN+rVV10 single point with band energies, 5 runs (60 atoms, 24 k-points): from 38 s (bands at 58 k-points) to 91 s (bands at 292 k-points) on 16 vCPUs (Intel Xeon), summing to 5.1 min.", "BoltzTraP2, band interpolation and Boltzmann transport (60 atoms, 4 bands, 576 irreducible k-points): 5 s on 4 vCPUs (AMD EPYC).", "Together these used 82 vCPU-minutes."]}}